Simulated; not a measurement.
{"formula": "MnP2O8", "space_group": "C2/c", "property": "Bader charges", "method": {"name": "r²SCAN+U (U = 1.7 eV on Mn), with Bader's analysis of the density", "program": "our DFT code", "known_error": "In our tests on over 100 crystals, our DFT code's and VASP's mean charges of an element differed by 0.01 e in the median, and by about 0.3 e at most, in perchlorates, where our DFT code's match a calculation with all the electrons."}, "notes": ["Sites are numbered by element in the order of the structure's list, and are given only where an element's atoms differ by 0.05 e or more.", "A Bader charge is not an oxidation state: in a salt it's usually smaller, and in an alloy it also counts how the atoms share the space.", "Our own script averages the atoms' charges, and gives any maximum of the density on a bond between two like atoms of a non-metal or metalloid to those atoms.", "The remaining notes are on the crystal's structure and ground state.", "In our tests on oxides, the gap in r²SCAN with a U missed measured ones by 0.5 eV on average, and was about as often too wide as too narrow.", "r²SCAN+U can choose the wrong magnetic order, or give one to a crystal that really has none."], "structure": {"cell": {"a": 8.866, "b": 4.782, "c": 13.484, "beta": 107.4}, "sites": [["Mn", "4a", 0, 0, 0], ["P", "8f", 0.126, 0.4638, 0.3907], ["O", "8f", 0.0275, 0.2004, 0.3862], ["O", "8f", 0.0865, 0.4229, 0.7725], ["O", "8f", 0.0929, 0.3147, 0.9608], ["O", "8f", 0.2, 0.1099, 0.5863]], "relaxed_in": "r²SCAN+U (U = 1.7 eV on Mn)", "starting_structure": "a calculated one from the Alexandria database"}, "values": {"mean_charges_e": {"Mn": 2.18, "P": 3.87, "O": -1.24}, "charges_of_unlike_sites_e": {"O1": -1.37, "O2": -0.78, "O3": -1.42, "O4": -1.38}, "mean_basin_volumes_Å3": {"Mn": 6.4, "P": 2.8, "O": 14.7}}, "ground_state": {"method": "r²SCAN+U", "program": "our DFT code", "energy_above_hull_meV_per_atom": 128, "magnetic_order": "antiferromagnetic"}, "notes_on_the_results": {"notes": ["The basins leave out 5% of the cell, where the density is under 0.001 electrons per bohr³."]}, "run_times": {"this_property": ["Our DFT code, r²SCAN+U single point with Bader charges (44 atoms, 96 k-points, spin-polarised): 2.5 min on 16 vCPUs (AMD EPYC)."]}}